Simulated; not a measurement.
{"formula": "Li2Ti6O13", "space_group": "C2/m", "property": "Bader charges", "method": {"name": "r²SCAN, with Bader's analysis of the density", "program": "our DFT code", "known_error": "In our tests on over 100 crystals, our DFT code's and VASP's mean charges of an element differed by 0.01 e in the median, and by about 0.3 e at most, in perchlorates, where our DFT code's match a calculation with all the electrons."}, "notes": ["Sites are numbered by element in the order of the structure's list, and are given only where an element's atoms differ by 0.05 e or more.", "A Bader charge is not an oxidation state: in a salt it's usually smaller, and in an alloy it also counts how the atoms share the space.", "Our own script averages the atoms' charges, and gives any maximum of the density on a bond between two like atoms of a non-metal or metalloid to those atoms.", "The remaining notes are on the crystal's structure and ground state.", "In a wide-gap oxide of Ti, V, Nb, Ta, Mo or W, the gap in r²SCAN is typically 0 to 15% below the measured edge of absorption, by our tests."], "values": {"mean_charges_e": {"Li": 0.91, "Ti": 2.34, "O": -1.22}, "charges_of_unlike_sites_e": {"O1": -1.17, "O2": -1.22, "O3": -1.21, "O4": -1.18, "O5": -1.27, "O6": -1.27, "O7": -1.2}, "mean_basin_volumes_Å3": {"Li": 3.7, "Ti": 7.1, "O": 15.3}}, "structure": {"cell": {"a": 15.377, "b": 3.743, "c": 9.163, "beta": 99.5}, "sites": [["Li", "4i", 0.049, 0, 0.7527], ["Ti", "4i", 0.115, 0, 0.0939], ["Ti", "4i", 0.167, 0, 0.4354], ["Ti", "4i", 0.2295, 0, 0.7711], ["O", "2a", 0, 0, 0], ["O", "4i", 0.0736, 0, 0.2879], ["O", "4i", 0.1292, 0, 0.6129], ["O", "4i", 0.1584, 0, 0.9049], ["O", "4i", 0.2389, 0, 0.2432], ["O", "4i", 0.2958, 0, 0.5725], ["O", "4i", 0.3531, 0, 0.8878]], "relaxed_in": "r²SCAN", "starting_structure": "a measured one from the Crystallography Open Database"}, "ground_state": {"method": "r²SCAN", "program": "our DFT code", "energy_above_hull_meV_per_atom": 27, "magnetic_order": "none"}, "notes_on_the_results": {"notes": ["The basins leave out 4% of the cell, where the density is under 0.001 electrons per bohr³."]}, "run_times": {"this_property": ["Our DFT code, r²SCAN single point with Bader charges (21 atoms, 150 k-points): 13 s on 16 vCPUs (AMD EPYC)."]}}